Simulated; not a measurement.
{"property": "core-level binding energies and their shifts (XPS)", "surface": "Ge(100)-(2×1), with one H on each dimer atom", "species": "What this step leaves on the surface.", "step": "Ligand exchange on a hydrogen-ended face, on Ge(100)-(2×1), with one H on each dimer atom: SiH₃(NiPr₂) binds at Ge–H and loses NiPr₂ as HNiPr₂", "equation": "Ge–H* + SiH₃(NiPr₂) → Ge–SiH₃* + HNiPr₂", "notation": "A star marks what is bound to the surface. NiPr₂ is diisopropylamido.", "molecules": ["SiH₃(NiPr₂), (diisopropylamino)silane (DIPAS)", "HNiPr₂, diisopropylamine"], "structure_from": "r²SCAN+rVV10 in our DFT code relaxed it, after a search with a learned potential. In that functional the step's energy is -0.15 eV, where a negative one is downhill. That doesn't show that the step occurs, and the product may have lower forms.", "series": ["Core levels after a step on several surfaces: SiH₃(NiPr₂) binds at X–H and loses NiPr₂ as HNiPr₂, changing the surface"], "slab": "The slab was cut from the bulk crystal, with 7 atomic layers and an H-capped back. The lowest 2 layers and their H are held. Here its cell has 56 Ge, 26 H and Si in all, on 1.28 nm², which makes 0.78 of the added species per nm².", "definition": "A binding energy is the energy that takes one electron out of that atom's core shell, with the other electrons relaxed and the nuclei held, as in the main line of an X-ray photoelectron spectrum (XPS). It counts from the clean face's vacuum level, with the substrate's own lines held where they are on the clean face, as spectra are aligned in practice. A measured spectrum counts from the sample's Fermi level, and so lies several eV lower, so it's the distances between the lines here, the substrate's included, that compare with one. A shift is this line less the other, so that a positive one is a higher binding energy. Its initial-state part is the change in the depth of the shell's Kohn–Sham level without a hole, and its final-state part is the rest, which is negative where the hole is better screened. Satellites, multiplets and vibrations are left out.", "method": "Plane-wave PAW DFT in VASP 6.6.1, in r²SCAN, HSE06 and PBEsol, all on that one structure, with a cutoff of 450 eV, real-space projectors, Gaussian smearing of 0.05 eV, a shifted 2×2 mesh, and the Coulomb kernel cut off across the vacuum. The PAW files are Ge_d, H and Si_GW. Each energy is the difference of two self-consistent total energies, with and without the hole (ΔSCF). The hole is spherical and has no spin, and the rest of the core is frozen. The runs have no spin. The electron leaves the slab. Our own classical correction turns the thin slab, with a hole in every cell, into a thick solid with one hole. It treats the hole as a charge in a layered dielectric (after Komsa and Pasquarello, Phys. Rev. Lett. 110, 095505, 2013), whose permittivity is the slab's own answer to a field in r²SCAN. With a hole the bands' fillings are held, with few or no empty bands, so VASP's warnings of too few bands and of their order are expected. The energy is minimised until a step gains under 3 meV, or for at most 16 steps (twice, if those still gain over 30), in PBEsol from the ground state's orbitals, and then in each other functional from the last one's. That aims at the state which grows out of the ground state, though where the hole pulls an empty level down, electrons can drift into it. Ge's 3d shell is in the valence, so a hole in its 3p shell stands in for one in 3d. HSE06 took one point of that mesh, plus r²SCAN's change from there to the whole mesh. Charges are Bader's, from critic2, and count the hole's own. They're only a rough guide to a shift, since a hole makes its atom's basin swell, and the border between two atoms of one element moves easily. So a species' gain of Bader electrons overstates what the hole draws from the slab, most of all where its atom is bonded to the surface. A bond here is a distance within about 0.4 Å of the sum of two covalent radii. For H that is 0.3 Å, so a line's fragment may be named without an H that bridges to the surface.", "scale": "The calculation gives only differences, so each functional is made to match one measured line of each element, which no shift depends on: Si 2p3/2 at 107.1 eV in SiH4 gas (our estimate from the 107.3 eV that Ozaki et al., 2016 give for Si 2p, which we take for the doublet's centre); Ge 3d5/2 at 36.85 eV in GeH4 gas (our estimate from the unresolved doublet's 36.9 eV in Perry and Jolly, 1973, on a later calibration).", "known_errors": "Our lab check was on bare and ended faces of Si, Ge, diamond and SiC, small organic molecules on Si and Ge, and bare III–V faces. r²SCAN missed 31 measured shifts between two lines of one element in one sample by 0.12 eV on average, or 25% of their mean size (HSE06 by 0.12 eV and PBEsol by 0.14 eV), and by 0.6 at most, and had the right sign in 24 of the 25 of 0.2 eV or more. It missed 6 distances between lines of unlike elements by 0.17 eV on average, or 0.06% (HSE06 by 0.16 eV and PBEsol by 0.24 eV), and by 0.3 at most. In a change of those from one species or surface to another it missed by 0.23 eV, or 25% of the changes' mean size. That met our own marks. It had no case like this one, with such a species on this sort of substrate, so these values' errors may be larger. On the molecules by which we chose the PAW files, r²SCAN's shifts differed on average from those of all-electron PySCF, whose whole core relaxes, by 0.18 eV for Si (7%; 6 molecules; 0.11 eV in the final-state part alone) and 0.04 eV for Ge (1%; 5 molecules; 0.10 eV in the final-state part alone). In tests on a few insulators and semiconductors, a line moved by 0.03 eV on average and 0.16 at most with the holes twice as far apart, at the same coverage (21 holes, in PBEsol); by 0.03 eV on average and 0.10 at most with a thicker slab (9 holes, in PBEsol); by 0.01 eV on average and 0.08 at most with a finer k-mesh (15 holes, in PBEsol); by 0.03 eV on average and 0.13 at most with a cutoff of 600 eV and exact projectors (9 holes, in r²SCAN). No shift of a surface species from a free molecule was checked against measurements, and such a one also has the error of the face's vacuum level. The lines are for this coverage, and include the field of the species in the other cells. In three PBEsol tests outside metals, a quarter of the coverage moved a line by 0.14 to 0.37 eV, or 14 to 27% of the species' change to the vacuum level. A line also depends on its structure: bonds 0.02 Å shorter moved one molecule's Hf 4f by 0.22 eV.", "substrate": {"about": "Its own lines are of a hole on one atom near the clean slab's middle, which is only 4 Å under its outermost atoms, moved by their initial-state shifts to the mean of that element's atoms there.", "binding_energy_eV": {"Ge 3d5/2": {"r²SCAN": 33.66, "HSE06": 33.71, "PBEsol": 33.7}}, "standard_deviation_of_those_atoms'_levels_in_r²SCAN_eV": {"Ge": 0.12}, "electronic_permittivity_in_the_slab's_middle_in_r²SCAN": 14.9, "change_of_the_vacuum_level_from_the_clean_face's_in_r²SCAN_eV": -0.02}, "lines": [{"line": "Si 2p3/2", "atom": "Si1", "which_is": "Si in SiH3, bonded to 3 H, and to Ge of the surface", "atoms_like_it_with_itself": 1, "bond_lengths_ang": {"H": [1.48, 1.49, 1.49], "surface Ge": [2.37]}, "height_over_the_clean_face's_outermost_heavy_atom_ang": 2.2, "binding_energy_eV": {"r²SCAN": 104.75, "HSE06": 104.76, "PBEsol": 104.72}, "shifts": [{"from": "free SiH3(NiPr2)'s Si bonded to 3 H and N", "eV": {"r²SCAN": -1.66, "HSE06": -1.68, "PBEsol": -1.66}, "initial-state_part_in_r²SCAN_eV": 0.52, "final-state_part_in_r²SCAN_eV": -2.18}], "in_r²SCAN": {"bader_charge_without_and_with_the_hole_e": [2.08, 1.08], "species'_gain_of_bader_electrons_with_the_hole": 0.79, "correction_for_the_hole's_images_already_included_eV": 2.55}}, {"line": "Ge 3d5/2", "atom": "Ge2", "which_is": "surface Ge bonded to 3 Ge, and to Si of the species", "atoms_like_it_with_itself": 1, "bond_lengths_ang": {"Ge": [2.45, 2.45, 2.5], "species Si": [2.37]}, "height_over_the_clean_face's_outermost_heavy_atom_ang": 0.0, "binding_energy_eV": {"r²SCAN": 33.65, "HSE06": 33.71, "PBEsol": 33.7}, "shifts": [{"from": "the substrate's own line", "eV": {"r²SCAN": -0.01, "HSE06": 0.0, "PBEsol": -0.01}, "initial-state_part_in_r²SCAN_eV": -0.11, "final-state_part_in_r²SCAN_eV": 0.1}], "in_r²SCAN": {"bader_charge_without_and_with_the_hole_e": [-0.17, -0.66], "correction_for_the_hole's_images_already_included_eV": 2.24}}], "agreement_of_the_functionals": {"shifts_whose_sign_they_agree_on": 1, "shifts_whose_sign_they_disagree_on": 0, "other_shifts_within_0.1_eV_of_zero_in_one_or_more": 1, "their_mean_span": "0.02 eV, or 2% of the shifts' mean size"}, "clean_face's_top_atoms'_binding_energies_in_r²SCAN_eV": ["Ge bonded to H and 3 Ge, 0.0 Å deep: 33.81", "Ge bonded to 4 Ge, 1.3 Å deep: 33.65"], "structure": {"about": "In Å, with z along the outward normal. The atoms with lines are numbered, and the rest of the species and the slab's nearest atoms follow.", "cell_ang": [[11.313, 0.0, 0.0], [0.0, 11.313, 0.0], [0.0, 0.0, 23.0]], "atoms": ["Si1 0.00 0.00 0.00", "Ge2 0.66 -0.68 -2.18", "H -0.46 -1.16 0.80", "H -1.12 0.97 -0.14", "H 1.13 0.66 0.70", "Ge -1.19 -1.65 -3.46", "Ge 1.63 1.17 -3.46", "Ge 2.43 -2.44 -2.20", "H -2.86 2.84 -0.75", "H 3.11 2.53 -0.76", "H -2.54 -3.13 -0.76", "H 2.81 -2.82 -0.76"]}, "run_times": ["the ground state of a slab in VASP, in PBEsol and then r²SCAN, with its answer to a field (83 atoms): 1,177 s on 16 vCPUs (AMD EPYC).", "the ground state of a slab in VASP, in PBEsol and then r²SCAN and then HSE06 (83 atoms): 2,851 s on 16 vCPUs (AMD EPYC).", "a core hole of a slab in VASP, in PBEsol and then r²SCAN, 2 runs (83 atoms): 436 to 812 s each on 16 vCPUs (AMD EPYC).", "a core hole of a slab in VASP, in PBEsol and then r²SCAN and then HSE06, 2 runs (83 atoms): 1,484 to 1,806 s each on 16 vCPUs (AMD EPYC)."]}